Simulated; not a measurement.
{"series": "Scattering at the faces of W (bcc), with one adsorbed Si in the cell", "what_changes": "the face", "about": "These values are gathered from the members' own records, and the series may have further members that aren't given here. A pair of members is compared in the methods that have both. The methods disagree on it if two put it in opposite orders, each by more than any stated margin, and it's otherwise too close to tell if one is within that margin. Signs are counted likewise. A percentage is null where the mean size is within the margin. Agreement between methods doesn't show that they're right.", "quantities": [{"quantity": "the defect's cross-section, in Å²", "methods_and_checks": ["Plane-wave PAW DFT in the DFT code gave the probabilities with which the face reflects each Bloch state at the Fermi level of a half-infinite crystal into each other one. Boltzmann's equation then gave what that costs a current along the face, with the crystal's own band velocities and one mean free path for all states. Nothing is fitted. Structures were relaxed in r²SCAN (with rVV10 under a sheet), in cells about 1 nm wide, but for steps and ordered layers. A learned potential first relaxed any defects and roughness, and annealed or melted any cover that was laid at random, which may have ordered. All methods share those structures. Faces and their endings were chosen by their geometry, and not by their energies. drift_lost is 0 for a face that keeps every electron's velocity along it, and 1 for a diffuse one, and it passes 1 where electrons are turned back. One minus it is the specularity that gives a thick film the same resistivity under Fuchs' boundary condition on this crystal's own Fermi surface. That isn't the one that the free-electron formula would fit, nor the share that keeps its wavevector. The added resistivity times the thickness is for one such face on a film that is much thicker than the mean free path, and doesn't depend on that path. Both are means over the current's directions in the face, unless one is named. A point defect's cross-section is the rise in drift_lost over the flat bare face's, times the area for each defect. The atoms are frozen. Left out are roughness on scales beyond the cell, any conduction by surface states or by a covering layer itself, collisions while an electron lingers at the face, and a thin film's own quantised bands. This method missed its lab check. The main method differed from 14 measured rises in resistivity of thin single-crystal films, of 6 elemental metals, by a factor of 1.8 on average (all too low), with a guessed roughness or cover and the other face diffuse. In the one magnet it was over fourfold too low. It differed from 12 measured effects of covering or roughening a face by a factor of 2.0 on average, and on differences between one metal's covers did hardly better than predicting none. Nearly all of those measurements are from one laboratory. No compound has a firm check. Earlier calculations of scattering at faces missed too. For adsorbates in eight small cells, a cutoff of 570 eV, a thicker slab and a denser self-consistent mesh each moved drift_lost by at most 1.5%, four times the summed k-points by at most 3% (but one bare face's by 7%), and a deeper and finer relaxation by at most 6%. Cells 1.5 times as wide moved it by at most 3% for four rough faces and by +13% for an oxidised one, and raised four lone adsorbates' cross-sections by 0 to 23%. A smearing of 0.2 eV can itself change a face's reflections. Quantum wave packets, in tight-binding models fitted to DFT, were run on wide unrelaxed films 4 to 10 nm thick, with a lifetime of 15 fs. Their rise over the bulk's resistivity was the following multiple of this model's for the same finite film: 1.07 to 1.4 for rough Cu(111) and Cu(100), 1.4 to 1.6 for rough Rh(111), 1.6 to 2.4 for rough Mo(100), 0.8 to 0.9 for flat Cu(111), 1.2 to 1.3 for flat Rh(111), and 1.6 to 1.9 for flat Mo(100). On flat Cu(100) they gave a rise of 2 to 4%, where this model gives under 0.5%."], "members": [{"member": "W(110)", "note": "It has one in each 114 Å².", "r²SCAN": 29.6, "PBEsol": 27.8, "LAK": 32.4, "PBEsol+SOC": 32.2}, {"member": "W(100)", "note": "It has one in each 161 Å². In this cell the flat bare face is reconstructed, with its outermost atoms 0.27 Å rms off the crystal's period. It may differ in another cell or when warm.", "r²SCAN": 34.5, "PBEsol": 29.7, "LAK": 40.4, "PBEsol+SOC": 31.0}], "agreement": {"margin": 1.5, "all methods": {"on_each_member's_sign": {"agree": 2, "disagree": 0}, "on_each_pair's_order": {"agree": 0, "disagree": 0, "too_close_to_tell": 1}}, "PBEsol against r²SCAN": {"on_each_member's_sign": {"agree": 2, "disagree": 0}, "on_each_pair's_order": {"agree": 1, "disagree": 0}, "mean_difference": -3.3, "mean_absolute_difference_as_percent_of_the_mean_size": 10.3, "mean_absolute_difference_in_changes_between_members_as_percent_of_their_mean_size": 61.2}, "LAK against r²SCAN": {"on_each_member's_sign": {"agree": 2, "disagree": 0}, "on_each_pair's_order": {"agree": 1, "disagree": 0}, "mean_difference": 4.35, "mean_absolute_difference_as_percent_of_the_mean_size": 13.6, "mean_absolute_difference_in_changes_between_members_as_percent_of_their_mean_size": 63.3}, "PBEsol+SOC against r²SCAN": {"on_each_member's_sign": {"agree": 2, "disagree": 0}, "on_each_pair's_order": {"agree": 0, "disagree": 0, "too_close_to_tell": 1}, "mean_difference": -0.45, "mean_absolute_difference_as_percent_of_the_mean_size": 9.5, "mean_absolute_difference_in_changes_between_members_as_percent_of_their_mean_size": 124.5}}}, {"quantity": "the rise in resistivity times thickness for one defect on each nm², in µΩ cm nm", "methods_and_checks": ["Plane-wave PAW DFT in the DFT code gave the probabilities with which the face reflects each Bloch state at the Fermi level of a half-infinite crystal into each other one. Boltzmann's equation then gave what that costs a current along the face, with the crystal's own band velocities and one mean free path for all states. Nothing is fitted. Structures were relaxed in r²SCAN (with rVV10 under a sheet), in cells about 1 nm wide, but for steps and ordered layers. A learned potential first relaxed any defects and roughness, and annealed or melted any cover that was laid at random, which may have ordered. All methods share those structures. Faces and their endings were chosen by their geometry, and not by their energies. drift_lost is 0 for a face that keeps every electron's velocity along it, and 1 for a diffuse one, and it passes 1 where electrons are turned back. One minus it is the specularity that gives a thick film the same resistivity under Fuchs' boundary condition on this crystal's own Fermi surface. That isn't the one that the free-electron formula would fit, nor the share that keeps its wavevector. The added resistivity times the thickness is for one such face on a film that is much thicker than the mean free path, and doesn't depend on that path. Both are means over the current's directions in the face, unless one is named. A point defect's cross-section is the rise in drift_lost over the flat bare face's, times the area for each defect. The atoms are frozen. Left out are roughness on scales beyond the cell, any conduction by surface states or by a covering layer itself, collisions while an electron lingers at the face, and a thin film's own quantised bands. This method missed its lab check. The main method differed from 14 measured rises in resistivity of thin single-crystal films, of 6 elemental metals, by a factor of 1.8 on average (all too low), with a guessed roughness or cover and the other face diffuse. In the one magnet it was over fourfold too low. It differed from 12 measured effects of covering or roughening a face by a factor of 2.0 on average, and on differences between one metal's covers did hardly better than predicting none. Nearly all of those measurements are from one laboratory. No compound has a firm check. Earlier calculations of scattering at faces missed too. For adsorbates in eight small cells, a cutoff of 570 eV, a thicker slab and a denser self-consistent mesh each moved drift_lost by at most 1.5%, four times the summed k-points by at most 3% (but one bare face's by 7%), and a deeper and finer relaxation by at most 6%. Cells 1.5 times as wide moved it by at most 3% for four rough faces and by +13% for an oxidised one, and raised four lone adsorbates' cross-sections by 0 to 23%. A smearing of 0.2 eV can itself change a face's reflections. Quantum wave packets, in tight-binding models fitted to DFT, were run on wide unrelaxed films 4 to 10 nm thick, with a lifetime of 15 fs. Their rise over the bulk's resistivity was the following multiple of this model's for the same finite film: 1.07 to 1.4 for rough Cu(111) and Cu(100), 1.4 to 1.6 for rough Rh(111), 1.6 to 2.4 for rough Mo(100), 0.8 to 0.9 for flat Cu(111), 1.2 to 1.3 for flat Rh(111), and 1.6 to 1.9 for flat Mo(100). On flat Cu(100) they gave a rise of 2 to 4%, where this model gives under 0.5%."], "members": [{"member": "W(110)", "note": "It has one in each 114 Å².", "r²SCAN": 4.3, "PBEsol": 3.74, "LAK": 5.29, "PBEsol+SOC": 5.08}, {"member": "W(100)", "note": "It has one in each 161 Å². In this cell the flat bare face is reconstructed, with its outermost atoms 0.27 Å rms off the crystal's period. It may differ in another cell or when warm.", "r²SCAN": 6.71, "PBEsol": 5.13, "LAK": 9.25, "PBEsol+SOC": 6.27}], "agreement": {"margin": 0.2, "all methods": {"on_each_member's_sign": {"agree": 2, "disagree": 0}, "on_each_pair's_order": {"agree": 1, "disagree": 0}}, "PBEsol against r²SCAN": {"on_each_member's_sign": {"agree": 2, "disagree": 0}, "on_each_pair's_order": {"agree": 1, "disagree": 0}, "mean_difference": -1.07, "mean_absolute_difference_as_percent_of_the_mean_size": 19.4, "mean_absolute_difference_in_changes_between_members_as_percent_of_their_mean_size": 42.3}, "LAK against r²SCAN": {"on_each_member's_sign": {"agree": 2, "disagree": 0}, "on_each_pair's_order": {"agree": 1, "disagree": 0}, "mean_difference": 1.77, "mean_absolute_difference_as_percent_of_the_mean_size": 32.1, "mean_absolute_difference_in_changes_between_members_as_percent_of_their_mean_size": 64.3}, "PBEsol+SOC against r²SCAN": {"on_each_member's_sign": {"agree": 2, "disagree": 0}, "on_each_pair's_order": {"agree": 1, "disagree": 0}, "mean_difference": 0.17, "mean_absolute_difference_as_percent_of_the_mean_size": 11.1, "mean_absolute_difference_in_changes_between_members_as_percent_of_their_mean_size": 50.6}}}]}